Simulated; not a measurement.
{"formula": "KPdPuS3", "space_group": "Cmcm", "property": "magnetic ground state among collinear orders", "method": {"name": "r²SCAN", "program": "dft", "known_error": "On compounds of Ce, Yb and the actinides in our tests, it told rightly whether a magnet has a net moment or is an antiferromagnet in 29 of 41, and gave moments to 30 of 43 that have no magnetic order."}, "notes": ["The moments are spins alone, and a site's is that within a sphere whose radius is about 0.4 of its atom's shortest bond.", "A label such as S1 counts that element's sites, in the structure's order.", "The values with spin–orbit coupling rest on a further run, with no atom moved and the spins started along c. All the others leave it out. A small change in an actinide's spin doesn't show that the coupling matters little.", "A partly filled 5f shell has several states in r²SCAN, and a calculation can end in one that is up to 0.1 eV per atom above the lowest, with another gap and another ranking of the magnetic orders.", "The moments on plutonium are the spins alone, without the orbital moment, which opposes the spin and is usually as large or larger. The real moments on plutonium, and their order, may be quite different, or they may vanish. With five 5f electrons plutonium's real moment is about 1 μB at most, and with six it is zero, so a larger spin here doesn't mean a larger real moment.", "r²SCAN puts the filled 5f levels of plutonium too high and the empty ones too low, so the real gap may be much wider than r²SCAN's."], "caution": "Some of these results are doubtful; see the notes after them.", "values": {"magnetic_order": "antiferromagnetic", "kind_of_order_is_decided_in_this_method": true, "net_moment_μB_per_formula_unit": 0.0, "site_moments_μB": {"Pd": [0.54, -0.54], "Pu": [4.12, -4.12], "S1": [0.24, -0.24], "S2": [0.18, -0.18]}, "with_spin_orbit": {"sizes_of_spin_moments_μB": {"Pd": 0.52, "Pu": 3.9, "S": 0.19}}, "without_it_on_the_same_k_points": {"sizes_of_spin_moments_μB": {"Pd": 0.54, "Pu": 4.12, "S": 0.2}}, "list_of_orders": [{"order": "the ground state's order (spins opposed in all of the Pd–Pu pairs at 3.37 Å, none of the Pu–Pu pairs at 5.19 Å and 2/3 of the Pd–Pu pairs at 6.70 Å)", "energy_meV_per_magnetic_atom": -1.9}, {"order": "Pd opposed to Pu (spins opposed in all of the Pd–Pu pairs at 3.37 Å, none of the Pu–Pu pairs at 5.19 Å and all of the Pd–Pu pairs at 6.70 Å)", "energy_meV_per_magnetic_atom": 0}, {"order": "spins opposed in half of the Pd–Pu pairs at 3.37 Å, all of the Pu–Pu pairs at 5.19 Å and half of the Pd–Pu pairs at 6.70 Å (0.4 μB on Pd)", "energy_meV_per_magnetic_atom": 51}]}, "structure": {"cell": {"a": 4.095, "b": 13.646, "c": 10.371}, "sites": [["K", "4c", 0, 0.2623, 0.25], ["Pd", "4c", 0, 0.5476, 0.25], ["Pu", "4a", 0, 0, 0], ["S", "4c", 0, 0.9484, 0.25], ["S", "8f", 0, 0.3746, 0.5435]], "relaxed_in": "r²SCAN", "starting_structure": "a calculated one from the Alexandria database"}, "ground_state": {"method": "r²SCAN", "program": "dft", "energy_above_hull_meV_per_atom": 80}, "notes_on_the_results": {"notes": ["By their coarse meshes of k-points, the list's energies can be several meV off.", "Spins are opposed in all of the Pd–Pu pairs at 3.37 Å and in none of the Pd–Pd pairs at 4.10 Å. The spins form alternating (012) layers, 2.4 Å apart. The pairs that S bridges at over 140° are Pu–S–Pu at 5.19 Å (150°), all parallel.", "This is the lowest state found from 13 collinear starts. The list's distances and energies, per Pd or Pu atom, are from rougher runs with fewer k-points, on the structure relaxed from parallel spins. With the full k-points, and relaxed only where that promised a gain, this state lies 1.9 meV per Pd or Pu atom below the state that parallel spins led to. Relaxing this order promised next to no gain, so its structure is the one to which the parallel start relaxed. Some spins of a parallel start turned over by themselves, so there is no relaxed parallel state to compare with. The list leaves out further states, from +60 up."]}}